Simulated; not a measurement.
{"formula": "MgAu6Sb", "space_group": "P4/mmm", "property": "relaxed structure and formation energy", "method": {"name": "r²SCAN", "program": "dft", "known_error": "On alloys and other crystals with few anions or none in our tests, it missed measured formation enthalpies by 0.05 eV per atom and volumes by 1.5% on average. Its competing phases and elements may have used any of our builds. Put on one zero, their energies agreed within 0.13 meV per atom in nine of ten, but about one magnetic run in fifty ended in another state."}, "notes": ["A learned potential took the relaxation's first steps, and DFT finished it. No distortion of lower symmetry was looked for, except any that an order of spins or orbitals brings, so the crystal may be unstable against one.", "The values with spin–orbit coupling rest on a further run, with no atom moved. All the others leave it out.", "The hull is built from a list of measured and predicted phases of these elements, in the same method. Most of those were relaxed by a learned potential and then loosely by DFT, which in a few left the potential's cell as it was.", "In our tests the cohesive energies of 22 transition metals missed by 0.4 eV per atom on average, and a compound carries its elements' errors in proportion.", "The states at the Fermi level are averaged over about 0.1 eV.", "A label such as Au1 counts that element's sites, in the structure's order.", "The formation energy is relative to hcp Mg, fcc Au and rhombohedral Sb.", "Our list of phases has no other structure of this formula, so none was compared."], "caution": "Some of these results are doubtful; see the notes after them.", "values": {"formation_energy_eV_per_atom": -0.139, "energy_above_hull_meV_per_atom": 82, "cohesive_energy_eV_per_atom": 3.24, "band_gap_eV": 0.0, "states_at_fermi_level_per_eV_per_atom": 0.34, "unenhanced_sommerfeld_coefficient_mJ_per_K2_per_mol_of_atoms": 0.8, "density_g_per_cm3": 14.92, "volume_Å3_per_atom": 18.47, "magnetic_order": "none", "formation_energy_with_spin_orbit_eV_per_atom": -0.135, "band_gap_with_spin_orbit_eV": 0.0, "states_at_fermi_level_with_spin_orbit_per_eV_per_atom": 0.34, "dimensions_of_bonding": 3, "is_polar": false, "nearest_neighbours_Å": {"Au–Au": 2.89, "Mg–Au": 2.89, "Au–Sb": 2.9}, "neighbours": {"Mg": "12 Au (8 at 2.89 and 4 at 2.90 Å) [cuboctahedron]", "Au1": "8 Au at 2.89 Å and 4 Mg at 2.90 Å [cuboctahedron]", "Au2": "4 Sb at 2.90 Å and 8 Au at 3.13 Å [cuboctahedron]", "Au3": "2 Mg at 2.89 Å, 8 Au (2 at 2.89, 4 at 2.90 and 2 at 3.13 Å) and 2 Sb at 3.13 Å [cuboctahedron]", "Sb": "12 Au (4 at 2.90 and 8 at 3.13 Å) [cuboctahedron]"}, "lowest_mixture_of_other_formulas": [{"formula": "Mg2Au9", "space_group": "C2/m", "share_of_atoms": 0.562, "formation_energy_eV_per_atom": -0.304, "structure_is_by_analogy": true}, {"formula": "MgAu10", "space_group": "C2/m", "share_of_atoms": 0.25, "formation_energy_eV_per_atom": -0.155, "structure_is_by_analogy": true}, {"formula": "AuSb2", "space_group": "Pa-3", "share_of_atoms": 0.188, "formation_energy_eV_per_atom": -0.059, "structure_is_from": "the Materials Project"}], "energy_above_that_mixture_meV_per_atom": 82}, "structure": {"cell": {"a": 4.096, "c": 8.808}, "sites": [["Mg", "1a", 0, 0, 0], ["Au", "1c", 0.5, 0.5, 0], ["Au", "1d", 0.5, 0.5, 0.5], ["Au", "4i", 0, 0.5, 0.2313], ["Sb", "1b", 0, 0, 0.5]], "relaxed_in": "r²SCAN", "before_relaxation": {"source": "a calculated one from the Alexandria database", "space_group": "P4/mmm", "cell": {"a": 4.216, "c": 8.515}, "sites": [["Mg", "1a", 0, 0, 0], ["Au", "1c", 0.5, 0.5, 0], ["Au", "1d", 0.5, 0.5, 0.5], ["Au", "4i", 0, 0.5, 0.2373], ["Sb", "1b", 0, 0, 0.5]]}}, "notes_on_the_results": {"notes": ["In a separate calculation of its elastic constants at 0 K, a strain lowered the structure's energy, so it came out mechanically unstable. These values are for it undistorted.", "No lower state came from starting with parallel or opposed spins."]}, "run_times": {"relaxation_and_ground_state": ["The learned potential PET-MAD, first guess at the structure, which DFT may not use (8 atoms): 15 s on 4 vCPUs (AMD EPYC).", "r²SCAN single point, 10 runs: from 6 s (8 atoms, 256 k-points, light settings) to 22 s (16 atoms, 128 k-points, spin-polarised, light settings) on 4 vCPUs (AMD EPYC), summing to 2.2 min.", "r²SCAN single point (16 atoms, 128 k-points, spin-polarised, light settings): 16 s on 16 vCPUs (AMD EPYC).", "r²SCAN relaxation (8 atoms, 294 k-points, 5 steps): 16 s on 4 vCPUs (AMD EPYC).", "r²SCAN single point with band energies (8 atoms, 294 k-points, bands at 160 k-points): 15 s on 4 vCPUs (AMD EPYC).", "r²SCAN single point with density of states (8 atoms, 128 k-points, 1,024-point k-mesh for the density of states): 16 s on 4 vCPUs (AMD EPYC).", "r²SCAN+SOC single point with density of states (8 atoms, 128 k-points, 1,024-point k-mesh for the density of states): 18 s on 16 vCPUs (AMD EPYC).", "Together these used 22 vCPU-minutes."]}}